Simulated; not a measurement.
{"formula": "Ba13Sn8Si6As22", "space_group": "I-42m", "property": "point defect", "of": {"defect": "La on Ba's site", "site": ["Ba", "16j", 0.1255, 0.367, 0.5844]}, "method": {"name": "HSE06 supercell at one k-point, with the atoms held where r²SCAN+rVV10 left them after a search in PBEsol, and corrected for its size", "program": "VASP 6.6.1, with our DFT code for the band gap and the permittivities, and pydefect 0.10.1 for the correction"}, "notes": ["Charges from +1 to −1 were calculated, in a supercell of 49 atoms whose images lie 12.3 Å apart. There, at one mean-value k-point, away from Γ, VASP relaxed 13 defect structures with PBEsol, and then, with r²SCAN+rVV10, the best at each charge that the defect held. A relaxation stops, often at its first step in the second functional, once it is predicted to gain under 4 meV more in the first or 8 meV in the second, and that gain is counted. One that runs out of steps may have up to 50 meV left. The size correction (after Kumagai and Oba) uses a static permittivity taken as 20 to 23 by axis. In our DFT code's perturbation theory with r²SCAN a polar vibration is too near zero in frequency to fix the permittivity, and that vibration is taken as real and very soft. Of three sites it is on the one that is lowest at a charge of +1, by 0.24 and 0.24 eV in PBEsol. Its other charges were started only there, and on another site its levels may differ.", "This La has its usual valence at a charge of +1, so at −1 the last electrons may be trapped on the host's atoms beside it. Only the nearest neighbours are listed, so longer bonds may be left out."], "caution": "Some of these results are doubtful; see the notes after them.", "values": {"host_band_gap_eV": 1.18, "stable_charges": null, "transition_levels": [{"charges": "+1/-1", "above_valence_band_eV": null, "below_conduction_band_eV": null}]}, "structure": {"cell": {"a": 14.488, "c": 13.624}, "sites": [["Ba", "2a", 0, 0, 0], ["Ba", "8i", 0.1675, 0.1675, 0.326], ["Ba", "16j", 0.1255, 0.367, 0.5844], ["Sn", "16j", 0.0497, 0.2279, 0.8334], ["Si", "4d", 0, 0.5, 0.25], ["Si", "8i", 0.0846, 0.0846, 0.5994], ["As", "4e", 0, 0, 0.2844], ["As", "8g", 0.1868, 0, 0.5], ["As", "8i", 0.1695, 0.1695, 0.9738], ["As", "8i", 0.1791, 0.1791, 0.6981], ["As", "16j", 0.0922, 0.3982, 0.3444]], "relaxed_in": "r²SCAN+rVV10", "starting_structure": "a measured one from the Crystallography Open Database"}, "ground_state": {"method": "r²SCAN+rVV10", "program": "our DFT code", "energy_above_hull_meV_per_atom": 0, "magnetic_order": "none"}, "notes_on_the_results": {"notes": ["VASP then ran HSE06 on two of the defect's structures and on the perfect cell, with the atoms held. Those are the states that were stable in r²SCAN or might become so, with any other spin that lay lowest in PBEsol but that neither of the two could hold, and the hybrid hasn't tested any other charge. The valence-band top is the perfect cell's highest level, moved by r²SCAN's step from its k-point to the true top, and the gap of 1.2 eV is HSE06's by our DFT code. These values leave out spin–orbit coupling, which narrows the ground state's gap by 0.02 eV.", "As the Fermi level rises through the gap, the defect's charge seems to go from +1 to −1. (+1/−1) isn't settled: at a charge of 0, not every starting structure settled in the search for a distortion that traps its electron. Whatever that state's energy, the charges +1 and −1 cross 1.07 eV above the valence-band top and 0.11 eV below the conduction-band bottom, so the donor level is at least that deep. The charge of −1 may not be stable at all, since the state at a charge of 0 may lie lower.", "Counting from the valence-band top, the study from r²SCAN+rVV10's energies, in the same gap, has (+1/−1) unsettled at 1.03 eV.", "At a charge of +1, it has 7 As at 3.11 to 3.45 Å, 1 Si at 3.35 Å and 1 Sn at 3.57 Å, where Ba had 7 As at 3.23 to 3.61 Å, 1 Si at 3.48 Å and 1 Sn at 3.57 Å. At a charge of −1, it has 7 As at 3.15 to 3.56 Å, 2 Sn at 3.22 to 3.56 Å and 1 Si at 3.42 Å, where Ba had 7 As at 3.23 to 3.61 Å, 1 Si at 3.48 Å and 1 Sn at 3.57 Å, and 2 Sn atoms have moved 0.7 to 0.9 Å towards the defect's site.", "Where La has a partly filled d or f shell, its levels are less sure, since its structures and spins come from semilocal functionals, and a hybrid too can misplace such a shell. Not every starting structure settled in the search for a distortion that traps an electron at a charge of +1, so a lower state at a charge of 0 may have been missed. At a charge of −1 the extra electrons spread widely from each of the search's usual starting structures that settled in PBEsol, whose conduction band lies too low. So four distorted starting structures were relaxed again at a k-point where that band lies 0.17 eV higher. The lowest structure that kept those electrons localised was relaxed in r²SCAN+rVV10 at the usual k-point, and kept them there too.", "The remaining notes are on the crystal's structure and ground state.", "At its size, the gap in r²SCAN+rVV10 is typically 20 to 40% too narrow, by our tests, and can be under half the real one."], "on_the_method": {"known_error": "Twenty donors' levels were 0.13 eV from measured ones on average, but the eight deeper than 0.1 eV were 0.3 off and the worst 1.2."}}, "run_times": {"this_property": ["Our DFT code, r²SCAN single point (49 atoms, 2×2×2 k-mesh): 42 s on 4 vCPUs (AMD EPYC).", "Our DFT code, r²SCAN single point (49 atoms, 3×3×3 k-mesh): 23 s on 16 vCPUs (AMD EPYC).", "Our DFT code, r²SCAN single point with band energies, 4 runs (49 atoms): from 41 s (3×3×3 k-mesh, bands at 4 k-points) to 87 s (2×2×2 k-mesh, bands at 30 k-points) on 16 vCPUs, summing to 4.3 min.", "Our DFT code, HSE06 single point with band energies (49 atoms, 4 k-points, bands at 1 k-point): 15 min on 32 vCPUs (Intel Xeon).", "Our DFT code, r²SCAN DFPT Γ-point phonons, permittivity and Born charges with their ground state (49 atoms, 3×3×3 k-mesh, further k-points of its own for the field's response): 40 min on 16 vCPUs (Intel Xeon).", "Our DFT code, r²SCAN DFPT Γ-point phonons with their ground state (49 atoms, 4×4×4 k-mesh): 44 min on 16 vCPUs (Intel Xeon).", "pydefect, finite-size charge corrections, 15 runs: 2 s each on 4 vCPUs, summing to 30 s.", "Its runs, timed or not, include those on the perfect crystal, and the semilocal search for the defect's structures."]}}